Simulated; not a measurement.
{"step": "IrCp(CO)2* + H* → Ir(CO)2* + CpH*", "abbreviations": {"CpH": "cyclopentadiene, C5H6", "Cp": "cyclopentadienyl, C5H5"}, "face": "Ir(211)", "about": "Part of a network of reactions for the thermal atomic layer deposition of Ir on itself. The slab was cut from the crystal at rev-vdW-DF2's lattice (a = 3.859 Å), and is 8.5 Å thick, with its lowest 50% of atoms held. It has (111) terraces three atoms wide, between (100) steps. In rev-vdW-DF2's tests of this slab with Cl, CO and an adatom, a finer k-mesh than the energies' moved an energy of adsorption by up to 0.008 eV (0.4%), a wider cell (where the site was the same) by 0.009 eV (0.5%), and more held layers by 0.02 eV (1.2%), where the percentages are of those energies' mean size.", "method": "Plane-wave PAW DFT in our DFT code. rev-vdW-DF2 made the structures and vibrations, from starts that learned potentials proposed, and r²SCAN+rVV10, optB88-vdW and RPBE are single points on those structures. optB88-vdW is close kin to rev-vdW-DF2, so their agreement shows little, and RPBE has no dispersion, so it binds large fragments too weakly. A star marks what is adsorbed. Each fragment is alone in its cell on a clean face, where a film that grows is crowded and rough. Energies are electronic, with no zero-point energy unless they say so. The slab is Ir120, with its lowest 60 atoms held, in a cell of 1.82 nm² by 25 Å, with a dipole correction. Its k-mesh is 2×2 shifted for structures and 2×2 shifted for energies, which are extrapolated from a Gaussian smearing of 0.2 eV. Each energy had a search for lower electronic states. rev-vdW-DF2's also tested for a magnet, and the other methods have spin only where it found one. Wavenumbers are with the slab held still, so by the reduced mass the stretch of a bond to one of its atoms is too low, by up to about half where that atom is much the lighter. Reactants and products are each at their lowest found, and apart, from runs that aren't among those timed here. For a metal complex that any cycle doses, a whole silane, H2, O2, O3 and N2O, that is only among the forms in which it lands from the gas. Atoms count as bonded within 1.22 times the sum of their covalent radii plus 0.1 Å, and hollows of different stacking aren't told apart.", "search": "The learned potential PET-MAD began 64 scans, and refined the lowest, which it also tried at 24 other places. Another learned potential climbed from 32 copies of the lowest tops. DFT tried 2 of the lowest paths, and a lower one may exist. Moves between sites and conformers are taken to be faster than the step. One calculator jumped between all these structures, which is the likely cause of any warning on its trajectory's energy.", "known_errors": ["Against 15 barriers of small molecules on Ru, Rh, Ir and NiAl, derived from measurements (three are those of functionals that match molecular beams, one of them RPBE), the mean absolute error was 0.41 eV (46% of the mean size) in rev-vdW-DF2, 0.50 (55%) in r²SCAN+rVV10, 0.35 (39%) in optB88-vdW and 0.16 (18%) in RPBE. On average rev-vdW-DF2 put the 7 from the gas 0.56 eV (77%) too low, the 5 splittings on the surface 0.29 eV (31%) too low and the 3 recombinations 0.28 eV (22%) too high. In rev-vdW-DF2, 29 differences between them of over 0.2 eV (0.87 on average) were 58% off, and 86% had the right sign. So rev-vdW-DF2 missed our pass mark (0.2 eV and 25%, with differences under 50% off and 85% right in sign). RPBE met it. Trends between faces are barely tested. No measured case had a halogen, a precursor or a large ligand, or was on Mo or a silicide.", "In all 26 whole reactions that were checked against tabulated enthalpies (of metal halides, carbonyls and RuO₄), all four methods put the way from the gaseous precursor to the film too far uphill, by a mean 1.6 to 1.9 eV a molecule (47% to 57% of the mean size). Their spread doesn't show this error, and how it's shared among the steps is unknown.", "A random 162 steps were searched again on PET-MAD alone, about three times as hard and from another seed. In rev-vdW-DF2 its top was over 0.1 eV lower (about 14% of a typical barrier) in 24, and that much higher in 11. Only 10 of the lower ones were converged saddles that lead to the products, and those were at most 0.5 eV lower.", "As a test of the program alone, VASP made r²SCAN+rVV10 single points on the same structures for 1099 steps of smaller fragments without spin. Its barriers differed from our DFT code's by a mean 0.004 eV (0.6% of their mean size), and by at most 0.03."], "outcome": "The top is a saddle that was converged on DFT's forces, with a negative curvature along its mode. DFT relaxations from its two sides gave the structures before and after it. Those could stop at 0.05 eV/Å, so either may be a shelf and no true minimum. It's the highest point of a path of several stages, not all of which DFT followed.", "top_above_the_reactants_eV": {"rev-vdW-DF2": 0.99, "r²SCAN+rVV10": 1.15, "optB88-vdW": 0.9, "RPBE": 0.76, "range": "0.39 eV, 41% of their mean size (0.25 eV without RPBE)"}, "reaction_energy_eV": {"rev-vdW-DF2": -0.5, "r²SCAN+rVV10": -0.48, "optB88-vdW": -0.58, "RPBE": -0.92, "range": "0.44 eV, 71% of their mean size (0.10 eV without RPBE)", "signs": "agree"}, "rates": {"about": "By transition-state theory, at kT/h over the highest in free energy of the top and the two sides, with no tunnelling, diffusion or count of equivalent paths. Where two fragments meet, a constant is per site, and is to be multiplied by both coverages. The adsorbate's atoms vibrate harmonically on a rigid slab, with imaginary modes and those under 50 cm⁻¹ raised to that, which understates the entropy of what is loosely bound.", "°C": [200, 300, 400], "forward": {"rev-vdW-DF2_zero_point_change_to_the_top_eV": 0.08, "rev-vdW-DF2_prefactor_over_the_top_at_300_°C_per_s": "2.5e+13", "log10_rate_constant_per_s": {"rev-vdW-DF2": [2.0, 4.0, 5.4], "r²SCAN+rVV10": [0.3, 2.6, 4.3], "optB88-vdW": [2.9, 4.8, 6.1], "RPBE": [4.4, 6.0, 7.1], "range": [4.1, 3.4, 2.8], "range_without_RPBE": [2.6, 2.2, 1.8]}}, "backward": {"rev-vdW-DF2_zero_point_change_to_the_top_eV": -0.08, "rev-vdW-DF2_prefactor_over_the_top_at_300_°C_per_s": "5.6e+12", "log10_rate_constant_per_s": {"rev-vdW-DF2": [-2.4, 0.3, 2.2], "r²SCAN+rVV10": [-3.8, -0.9, 1.2], "optB88-vdW": [-2.2, 0.4, 2.3], "RPBE": [-4.4, -1.4, 0.8], "range": [2.2, 1.8, 1.5], "range_without_RPBE": [1.6, 1.3, 1.1]}}}, "in_rev-vdW-DF2": {"apart": {"IrCp(CO)2*": "Ir to 5 Ir; C to 1 Ir (×5)", "H*": "H to 2 Ir", "Ir(CO)2*": "Ir to 5 Ir; C to 1 Ir", "CpH*": "C to 1 Ir (×4)"}, "along_the_path": {"before": {"eV_against_the_top_on_the_structures_mesh": -0.51, "parting_Ir1–C2_Å": 2.49, "forming_C10–H16_Å": 1.1, "bonded": "Ir to 5 Ir; C to 1 Ir (×5); C to 2 Ir"}, "top": {"eV_against_the_top_on_the_structures_mesh": 0.0, "parting_Ir1–C2_Å": 3.17, "forming_C10–H16_Å": 1.1, "bonded": "Ir to 5 Ir; C to 1 Ir (×5)"}, "after": {"eV_against_the_top_on_the_structures_mesh": -1.09, "parting_Ir1–C2_Å": 4.48, "forming_C10–H16_Å": 1.11, "bonded": "Ir to 5 Ir; C to 1 Ir (×6)"}}, "at_the_top": {"bonds_to_the_slab_Å": {"Ir1–Ir(s)": [2.67, 2.68, 2.69, 2.73, 2.73], "C4–Ir(s)": [2.19], "C6–Ir(s)": [2.24], "C8–Ir(s)": [2.11], "C12–Ir(s)": [2.0], "C14–Ir(s)": [2.01]}, "own_bonds_Å": {"C2–C4": 1.43, "C4–C6": 1.45, "C6–C8": 1.48, "C2–C10": 1.49, "C8–C10": 1.54, "Ir1–C12": 2.04, "C12–O13": 1.19, "Ir1–C14": 2.04, "C14–O15": 1.18}, "bader_charge_e": -0.31, "bader_charges_e": {"Ir1": 0.18, "C2": -0.05, "C4": -0.1, "C6": -0.1, "C8": -0.1, "C10": 0.04, "C12": 0.78, "O13": -1.07, "C14": 0.79, "O15": -1.06}, "work_function_eV": {"clean": 5.53, "with_it": 5.21}, "d_band_centre_of_the_bonded_atoms_when_clean_eV": -2.05, "largest_move_of_a_slab_atom_Å": 0.15, "wavenumbers_cm-1": "94i 45 64 69 82 97 104 128 153 192 199 276 313 338 351 371 389 391 407 487 567 667 723 742 802 839 858 889 918 958 976 1016 1029 1078 1197 1230 1262 1318 1338 1378 1763 1782 2822 3013 3018 3076 3088 3101", "structure_Å": "Ir1 0.00 0.00 0.85; C2 2.79 0.00 2.34; H3 1.94 -0.62 2.63; C4 4.11 -0.55 2.20; H5 4.37 -1.55 2.53; C6 5.04 0.55 2.04; H7 6.11 0.48 2.25; C8 4.30 1.83 2.10; H9 4.81 2.67 2.59; C10 2.91 1.45 2.65; H11 2.96 1.51 3.76; C12 -0.74 -1.68 1.75; O13 -0.45 -2.20 2.77; C14 -1.33 1.26 1.75; O15 -1.27 1.85 2.77; H16 2.07 2.09 2.34; Ir(s) -0.19 1.38 -1.44; Ir(s) 0.37 -1.35 -1.44; Ir(s) 2.20 0.46 -0.58; Ir(s) -2.44 0.97 0.10; Ir(s) -1.88 -1.84 0.10; Ir(s) 4.65 -0.46 0.08; Ir(s) 4.11 2.26 0.04"}}, "notes": ["Whatever has over nine atoms other than H is in a wider cell than the rest. Each energy is taken against its own cell's clean slab."], "doubts": ["Some of these results are doubtful; see the notes after them."], "notes_on_the_results": {"doubts": ["IrCp(CO)2* has a ring that lies on the slab, and holds its Ir by only one carbon, so it's well on the way to splitting.", "IrCp(CO)2* has a pose 0.35 eV lower in rev-vdW-DF2 that counts as broken, though its Ir–C distance is only 2.79 Å, so its energy depends on where a bond is taken to end."]}, "run_times": ["a search for a fragment's poses with the learned potential PET-MAD (135 atoms): 1,987 s on 16 vCPUs (AMD EPYC).", "a search for a step's saddles with the learned potential PET-MAD (136 atoms): 10,504 s on 16 vCPUs (Intel Xeon).", "rev-vdW-DF2 search for a saddle and its ends in our DFT code, with the learned potential PET-MAD choosing the steps (136 atoms): 3,272 s on 16 vCPUs (AMD EPYC).", "rev-vdW-DF2 relaxation of a slab in our DFT code (120 atoms): 117 s on 16 vCPUs (AMD EPYC).", "rev-vdW-DF2 single point on a slab in our DFT code, with a search for lower electronic states, 3 runs (120 to 136 atoms): 74 to 692 s each on 16 vCPUs (AMD EPYC).", "r²SCAN+rVV10 single point on a slab in our DFT code, with a search for lower electronic states, 2 runs (120 to 136 atoms): 275 to 294 s each on 16 vCPUs (AMD EPYC).", "optB88-vdW single point on a slab in our DFT code, with a search for lower electronic states, 2 runs (120 to 136 atoms): 106 to 214 s each on 16 vCPUs (AMD EPYC, Intel Xeon).", "RPBE single point on a slab in our DFT code, with a search for lower electronic states, 2 runs (120 to 136 atoms): 81 to 222 s each on 16 vCPUs (AMD EPYC, Intel Xeon).", "searches for saddles and their ends with a learned potential, and not DFT (136 atoms): 52 s on one shared H100.", "rev-vdW-DF2 force constants of an adsorbate by finite differences in our DFT code, 3 runs (136 atoms): 1,620 to 3,935 s each on 16 vCPUs (AMD EPYC, Intel Xeon)."]}